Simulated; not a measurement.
{"formula": "Ir", "space_group": "Fm-3m", "property": "sound speeds, the Debye temperature, and rough estimates of the thermal conductivity", "method": {"name": "Christoffel's equation for sound, starting from the crystal as relaxed in AM05", "program": "VASP 6.6.1", "run_in": "AM05", "by_quantity": ["Debye temperature, longitudinal speed of sound, transverse speed of sound: AM05, from the elastic constants"], "in_general": "The elastic constants, from strained cells in the ground state's own method, give the speeds and the Debye temperature. Cahill's model gives the conductivity of a glass, and Slack's formula a rough one for the crystal, with no scattering calculated and the anharmonicity guessed from Poisson's ratio. In our test on 51 measured crystals, with r²SCAN's elastic constants, Slack's was typically off by a factor of 2.6, either way. The ground state's own program gives the stresses. Our own scripts fit the elastic constants to them, and apply the published formulas."}, "values": {"longitudinal_sound_speed_of_a_polycrystal_in_km/s": 5.64, "shear_sound_speed_of_a_polycrystal_in_km/s": 3.3, "Debye_mean_of_the_sound_speeds_in_km/s": 3.65, "highest_sound_speed_in_any_direction_in_km/s": 5.85, "lowest_sound_speed_in_any_direction_in_km/s": 2.93, "acoustic_impedance_of_a_polycrystal_in_MRayl": 129.2, "Debye_temperature_from_the_elastic_constants_in_K": 451, "least_lattice_thermal_conductivity_at_300_K_by_Cahill's_model_in_W/(m_K)": 1.03, "lattice_thermal_conductivity_at_300_K_by_Slack's_formula_in_W/(m_K)": null}, "structure": {"cell": {"a": 3.819}, "sites": [["Ir", "4a", 0, 0, 0]], "relaxed_in": "AM05", "starting_structure": "a measured one from the Crystallography Open Database"}, "notes_on_the_results": {"notes": ["Sound, from the elastic constants by VASP's AM05: in a polycrystal 5.64 km/s lengthwise and 3.30 in shear, from a bulk modulus of 395 GPa, a shear modulus of 250 GPa and a density of 22.91 g/cm³. Its acoustic impedance is 129.2 MRayl.", "The three waves' speeds in km/s are 5.36, 3.57 and 3.57 along a. Over all directions they range from 2.93 to 5.85.", "Debye temperature: 451 K, from a mean speed of 3.65 km/s, which is over the single crystal's directions and weights the slowest waves most.", "Cahill's model gives 1.03 W/(m K) at 300 K for the conductivity that its lattice would have as a glass, which is roughly the least that it could have.", "In AM05 it is a metal, whose electrons carry and scatter heat, so Slack's estimate is left out."]}, "run_times": {"this_calculation": ["The learned potential PET-OMat, finite-difference Hessian to precondition DFT's relaxation, 2 runs (1 atom): 1 s each on 4 vCPUs (AMD EPYC).", "VASP, AM05 relaxation in a fixed cell for the elastic constants, 2 runs (1 atom, 30×30×30 k-mesh, 1 step): 94 to 96 s each on 16 vCPUs (AMD EPYC).", "Together these used 51 vCPU-minutes."]}}